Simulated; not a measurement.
{"formula": "ScZr3Ir4", "space_group": "Pmmm", "property": "Bader charges", "method": {"name": "r²SCAN, with Bader's analysis of the density", "program": "our DFT code", "known_error": "In our tests on over 100 crystals, our DFT code's and VASP's mean charges of an element differed by 0.01 e in the median, and by about 0.3 e at most, in perchlorates, where our DFT code's match a calculation with all the electrons."}, "notes": ["A Bader charge is not an oxidation state: in a salt it's usually smaller, and in an alloy it also counts how the atoms share the space.", "Our own script averages the atoms' charges, and gives any maximum of the density on a bond between two like atoms of a non-metal or metalloid to those atoms.", "Electrons between the atoms, as in an electride, count as an atom's unless the density has a maximum there.", "The values leave out spin–orbit coupling."], "structure": {"cell": {"a": 3.572, "b": 4.424, "c": 8.848}, "sites": [["Sc", "1a", 0, 0, 0], ["Zr", "1c", 0, 0, 0.5], ["Zr", "2r", 0, 0.5, 0.2463], ["Ir", "1f", 0.5, 0.5, 0], ["Ir", "1h", 0.5, 0.5, 0.5], ["Ir", "2s", 0.5, 0, 0.2503]], "relaxed_in": "r²SCAN", "starting_structure": "a calculated one from the Alexandria database"}, "values": {"mean_charges_e": {"Sc": 1.61, "Zr": 1.71, "Ir": -1.69}, "mean_basin_volumes_Å3": {"Sc": 9.8, "Zr": 12.5, "Ir": 23.1}}, "ground_state": {"method": "r²SCAN", "program": "our DFT code", "energy_above_hull_meV_per_atom": 87, "magnetic_order": "none"}, "run_times": {"this_property": ["Our DFT code, r²SCAN single point with Bader charges (8 atoms, 640 k-points): 39 s on 4 vCPUs (Intel Xeon)."]}}